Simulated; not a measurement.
{"formula": "Pb2B2O5", "space_group": "P1", "property": "Seebeck coefficient against doping and temperature", "of": {"carriers": "electrons"}, "method": {"name": "Boltzmann equation at a constant relaxation time, on r²SCAN's bands with spin–orbit coupling", "program": "The DFT code and BoltzTraP2 26.3.1", "known_error": "In our only tests with gaps over 1 eV in r²SCAN, on three oxides and TiCoSb, whose gaps reach 2.2 eV, it fell short of all 14 measured coefficients, typically by a third."}, "notes": ["BoltzTraP2 interpolated the bands from 246 k-points that symmetry leaves distinct, and misses further points near the edges by about 1 meV.", "Each mass is that of one parabolic band with as many electrons and the same conductivity or Seebeck coefficient.", "The values without an axis are for grains of all orientations side by side. In so low a symmetry the axes are the conductivity's principal ones, which are found anew at each doping and temperature.", "While one sign of carrier conducts, the coefficient depends on how the relaxation time changes with energy, and not on its length. The second set of values has scattering in proportion to the density of states, which in doped crystals missed measurements by more, nearly always falling short, and sometimes had the wrong sign.", "The highest power factor is sought among the dopings of 10¹⁷ to 10²¹ per cm³ that give the coefficient the carriers' own sign, and leave the Fermi level within 0.5 eV of the gap.", "Doping only moves the Fermi level in the static crystal's bands, which is crude at 10²¹ per cm³. Phonon drag and polarons are left out, and whether the crystal can be so doped or so heated isn't calculated.", "The remaining notes are on the crystal's structure and ground state.", "The gap in r²SCAN is typically 20 to 30% too narrow, by our tests.", "With spin–orbit coupling a gap in r²SCAN is usually too narrow, so it needn't be nearer the real one than the gap without."], "structure": {"cell": {"a": 6.999, "b": 7.243, "c": 7.843, "alpha": 76.39, "beta": 76.63, "gamma": 73.66}, "sites": [["Pb", "1a", 0, 0, 0], ["Pb", "1a", 0.0168, 0.0841, 0.4871], ["Pb", "1a", 0.1926, 0.5564, 0.328], ["Pb", "1a", 0.566, 0.9541, 0.8559], ["Pb", "1a", 0.6642, 0.4707, 0.6621], ["Pb", "1a", 0.7514, 0.4872, 0.1711], ["B", "1a", 0.0431, 0.6396, 0.7983], ["B", "1a", 0.1895, 0.3099, 0.6991], ["B", "1a", 0.2023, 0.3453, 0.0069], ["B", "1a", 0.4906, 0.8596, 0.3942], ["B", "1a", 0.5234, 0.1634, 0.1583], ["B", "1a", 0.53, 0.1572, 0.4825], ["O", "1a", 0.0334, 0.2586, 0.0983], ["O", "1a", 0.0455, 0.1889, 0.7305], ["O", "1a", 0.0782, 0.5215, 0.6735], ["O", "1a", 0.117, 0.562, 0.9557], ["O", "1a", 0.305, 0.266, 0.8427], ["O", "1a", 0.3255, 0.2877, 0.5236], ["O", "1a", 0.3445, 0.3235, 0.1262], ["O", "1a", 0.4699, 0.9702, 0.2272], ["O", "1a", 0.4866, 0.6675, 0.4335], ["O", "1a", 0.5153, 0.9504, 0.5223], ["O", "1a", 0.614, 0.2102, 0.2933], ["O", "1a", 0.6627, 0.1712, 0.5965], ["O", "1a", 0.6709, 0.1463, 0.9938], ["O", "1a", 0.9023, 0.4318, 0.407], ["O", "1a", 0.9314, 0.8271, 0.7695]], "relaxed_in": "r²SCAN", "starting_structure": "a calculated one from the Materials Project"}, "values": {"net_doping_per_cm3": [1e+18, 1e+19, 1e+20, 1e+21], "seebeck_coefficient_microvolt_per_K": {"300 K": [-549, -352, -168, -46], "600 K": [-639, -441, -248, -80], "900 K": [-683, -485, -288, -100]}, "seebeck_coefficient_with_scattering_by_density_of_states_microvolt_per_K": {"300 K": [-493, -298, -122, -14], "600 K": [-582, -384, -194, -42], "900 K": [-632, -434, -238, -66]}, "seebeck_coefficient_by_axis_microvolt_per_K": {"best conducting": {"300 K": [-550, -354, -169, -48], "600 K": [-641, -443, -250, -82], "900 K": [-685, -487, -290, -102]}, "second": {"300 K": [-545, -348, -164, -39], "600 K": [-631, -433, -239, -72], "900 K": [-674, -476, -279, -95]}, "third": {"300 K": [-552, -356, -173, -53], "600 K": [-651, -453, -260, -85], "900 K": [-694, -496, -299, -102]}}, "conductivity_over_relaxation_time_1e18_per_ohm_m_s": {"300 K": [0.021, 0.2, 2.0, 17], "600 K": [0.019, 0.19, 1.9, 16], "900 K": [0.017, 0.17, 1.7, 14]}, "conductivity_over_relaxation_time_by_axis_1e18_per_ohm_m_s": {"best conducting": {"300 K": [0.034, 0.34, 3.4, 29], "600 K": [0.032, 0.32, 3.1, 26], "900 K": [0.028, 0.28, 2.8, 23]}, "second": {"300 K": [0.021, 0.21, 2.0, 15], "600 K": [0.019, 0.19, 1.8, 14], "900 K": [0.016, 0.16, 1.5, 12]}, "third": {"300 K": [0.007, 0.07, 0.7, 6.8], "600 K": [0.0069, 0.069, 0.69, 6.3], "900 K": [0.0065, 0.065, 0.65, 5.6]}}, "fermi_level_above_the_conduction_band_bottom_eV": {"300 K": [-0.1, -0.04, 0.04, 0.21], "600 K": [-0.26, -0.14, -0.01, 0.2], "900 K": [-0.44, -0.26, -0.07, 0.17]}, "conductivity_mass_in_electron_masses": {"300 K": [1.4, 1.4, 1.4, 1.7], "600 K": [1.5, 1.5, 1.5, 1.8], "900 K": [1.7, 1.7, 1.7, 2.1]}, "seebeck_mass_in_electron_masses": {"300 K": [1.5, 1.5, 1.6, 1.6], "600 K": [1.5, 1.5, 1.5, 1.4], "900 K": [1.4, 1.4, 1.4, 1.2]}, "highest_power_factor_over_relaxation_time_1e10_W_per_m_K2_s": {"300 K": 6.0, "600 K": 14, "900 K": 19}, "doping_at_that_power_factor_per_cm3": {"300 K": 2e+20, "600 K": 3e+20, "900 K": 4e+20}, "seebeck_coefficient_at_that_power_factor_microvolt_per_K": {"300 K": -132, "600 K": -156, "900 K": -177}, "gap_of_these_bands_eV": 2.95}, "ground_state": {"method": "r²SCAN", "program": "dft", "energy_above_hull_meV_per_atom": 0, "magnetic_order": "none"}, "notes_on_the_results": {"notes": ["The bands have a gap of 2.95 eV, against a gap of 3.10 eV without spin–orbit coupling.", "Within 0.3 eV of their bottom, the conduction bands have minima at the zone-boundary point k = (0, 0.5, 0) (one valley). Here k is in the reciprocal axes of the conventional cell. Valleys with a barrier of under 15 meV between them count as one."]}, "run_times": {"this_property": ["r²SCAN+SOC single point with band energies, 4 runs (27 atoms, 36 k-points): from 31 s (bands at 7 k-points) to 2.0 min (bands at 109 k-points) on 16 vCPUs (AMD EPYC), summing to 5.2 min.", "BoltzTraP2, band interpolation and Boltzmann transport (27 atoms, 24 bands, 246 irreducible k-points): 12 s on 4 vCPUs (AMD EPYC).", "BoltzTraP2, band interpolation and search for valleys (27 atoms, 24 bands, 246 irreducible k-points): 4 s on 4 vCPUs (AMD EPYC).", "Together these used 85 vCPU-minutes."]}}